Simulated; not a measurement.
{"formula": "La11Mn3C18", "space_group": "R-3", "property": "band gap under pressure", "method": {"name": "r²SCAN, from cells of slightly less and more volume with the shape and atoms relaxed, at 0 K", "program": "dft", "known_error": "In our tests of r²SCAN on nine mostly stiff crystals without moments, the gap's dE/d ln V was on average 1.0 eV from the measured one and its dE/dP 7 meV per GPa, though a soft crystal's error per GPa can be many times that."}, "notes": ["The remaining notes are on the crystal's structure and ground state.", "In an intermetallic compound, boride, carbide or silicide of a transition metal, the gap in r²SCAN can be too wide as well as too narrow."], "caution": "Some of these results are doubtful; see the notes after them.", "values": {"gap_slope_with_pressure_meV_per_GPa": 1.8, "gap_slope_with_log_volume_eV": -0.19, "least_direct_gap_slope_with_log_volume_eV": -0.52, "hydrostatic_bulk_modulus_GPa": 106}, "structure": {"cell": {"a": 15.227, "c": 15.966}, "sites": [["La", "6c", 0, 0, 0.1348], ["La", "6c", 0, 0, 0.3615], ["La", "18f", 0.0843, 0.2417, 0.419], ["La", "18f", 0.0889, 0.5151, 0.7474], ["La", "18f", 0.0899, 0.2421, 0.7512], ["Mn", "18f", 0.0039, 0.3285, 0.2498], ["C", "18f", 0.0434, 0.2477, 0.5849], ["C", "18f", 0.0471, 0.2387, 0.2492], ["C", "18f", 0.0486, 0.2532, 0.9164], ["C", "18f", 0.0661, 0.1611, 0.2489], ["C", "18f", 0.0823, 0.1873, 0.9163], ["C", "18f", 0.0841, 0.1877, 0.5849]], "relaxed_in": "r²SCAN", "starting_structure": "a measured one from the Crystallography Open Database"}, "ground_state": {"method": "r²SCAN", "program": "dft", "energy_above_hull_meV_per_atom": 0, "band_gap_eV": 0.5, "magnetic_order": "none"}, "notes_on_the_results": {"notes": ["With 2% less and more volume (steps of 0.02 in ln V), and the shape and atoms relaxed, the pressure changes by +2.21 and −2.03 GPa, which is a bulk modulus of 106 GPa. Each 1% of volume changes a by 0.31% and c by 0.39%.", "The r²SCAN gap changes by +4 meV when squeezed and by −4 meV when stretched, so dE/d ln V is −0.19 eV and dE/dP is 1.8 meV per GPa.", "The least direct gap changes by +10 meV when squeezed and by −11 meV when stretched, so its dE/d ln V is −0.52 eV and its dE/dP is 4.9 meV per GPa.", "A slope of under 1 eV in the volume is within the method's error, so even its sign is unsure."]}, "run_times": {"this_property": ["r²SCAN relaxation in a fixed cell, 5 runs (64 atoms, 54 k-points): from 84 s (3 steps) to 2.5 min (6 steps) on 16 vCPUs (AMD EPYC), summing to 9.4 min.", "r²SCAN single point with band energies, 3 runs (64 atoms, 3×3×3 k-mesh, bands at 33 k-points): 59 to 62 s each on 16 vCPUs (AMD EPYC), summing to 3.0 min.", "Together these used 3.3 vCPU-hours."]}}